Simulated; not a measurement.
{"formula": "La11V12O36", "space_group": "P1", "property": "band gap and magnetic moments under pressure", "method": {"name": "r²SCAN+U (U = 1 eV on V), from cells of slightly less and more volume with the shape and atoms relaxed, at 0 K", "program": "dft", "known_error": "In our tests of r²SCAN on nine mostly stiff crystals without moments, the gap's dE/d ln V was on average 1.0 eV from the measured one and its dE/dP 7 meV per GPa, though a soft crystal's error per GPa can be many times that, and those tests say nothing of a magnet's slopes."}, "notes": ["The remaining notes are on the crystal's structure and ground state.", "In our tests on oxides, the gap in r²SCAN with a U missed measured ones by 0.5 eV on average, and was about as often too wide as too narrow.", "r²SCAN+U can choose the wrong magnetic order, or give one to a crystal that really has none."], "caution": "Some of these results are doubtful; see the notes after them.", "structure": {"cell": {"a": 7.846, "b": 9.544, "c": 10.988, "alpha": 73.77, "beta": 90.43, "gamma": 65.93}, "sites": [["La", "1a", 0, 0, 0], ["La", "1a", 0.0145, 0.987, 0.5165], ["La", "1a", 0.1577, 0.6688, 0.336], ["La", "1a", 0.3232, 0.3419, 0.6681], ["La", "1a", 0.3514, 0.328, 0.1791], ["La", "1a", 0.4929, 0.9961, 0.0047], ["La", "1a", 0.51, 0.99, 0.5182], ["La", "1a", 0.6641, 0.6681, 0.3332], ["La", "1a", 0.6892, 0.6513, 0.8475], ["La", "1a", 0.8295, 0.335, 0.6707], ["La", "1a", 0.8472, 0.321, 0.1816], ["V", "1a", 0.0867, 0.3301, 0.4233], ["V", "1a", 0.0962, 0.3304, 0.9228], ["V", "1a", 0.256, 0.9945, 0.2599], ["V", "1a", 0.2573, 0.9824, 0.7596], ["V", "1a", 0.4183, 0.6624, 0.5973], ["V", "1a", 0.42, 0.6592, 0.0887], ["V", "1a", 0.5842, 0.3316, 0.9248], ["V", "1a", 0.5874, 0.3286, 0.4277], ["V", "1a", 0.7536, 0.995, 0.2596], ["V", "1a", 0.7589, 0.9898, 0.7623], ["V", "1a", 0.9204, 0.6632, 0.5955], ["V", "1a", 0.9279, 0.6648, 0.0838], ["O", "1a", -0.0096, 1.0157, 0.2841], ["O", "1a", -0.0062, 0.5032, 0.7649], ["O", "1a", 0.1699, 0.1374, 0.0802], ["O", "1a", 0.1848, 0.6444, 0.5674], ["O", "1a", 0.1952, 0.1858, 0.3177], ["O", "1a", 0.1955, 0.6153, 0.1139], ["O", "1a", 0.1954, 0.1792, 0.8187], ["O", "1a", 0.2173, 0.1394, 0.5853], ["O", "1a", 0.2997, 0.8679, 0.9396], ["O", "1a", 0.3138, 0.8224, 0.6941], ["O", "1a", 0.307, 0.3794, 0.4168], ["O", "1a", 0.3236, 0.8033, 0.1999], ["O", "1a", 0.3271, 0.3271, 0.9432], ["O", "1a", 0.3359, 0.8526, 0.4391], ["O", "1a", 0.5182, 0.4656, 0.7455], ["O", "1a", 0.5201, 0.9722, 0.2356], ["O", "1a", 0.5281, 0.9492, 0.7743], ["O", "1a", 0.5433, 0.5142, 0.4899], ["O", "1a", 0.5404, 0.5081, 0.9932], ["O", "1a", 0.5535, 0.4679, 0.2502], ["O", "1a", 0.6225, 0.1874, 0.6056], ["O", "1a", 0.6265, 0.1469, 0.3626], ["O", "1a", 0.6522, 0.7025, 0.0847], ["O", "1a", 0.6605, 0.1349, 0.8689], ["O", "1a", 0.6553, 0.6827, 0.6154], ["O", "1a", 0.6684, 0.185, 0.1045], ["O", "1a", 0.8375, 0.8064, 0.4151], ["O", "1a", 0.8407, 0.858, 0.6487], ["O", "1a", 0.8563, 0.3085, 0.9092], ["O", "1a", 0.8687, 0.2772, 0.4351], ["O", "1a", 0.8703, 0.8027, 0.9258], ["O", "1a", 0.8814, 0.8416, 0.1567], ["O", "1a", 0.9596, 0.5215, 0.2591], ["O", "1a", 0.9797, 0.472, 0.0271], ["O", "1a", 0.9816, 0.04, 0.7484], ["O", "1a", 0.978, 0.4787, 0.5245]], "relaxed_in": "r²SCAN+U (U = 1 eV on V)", "starting_structure": "a calculated one from the Materials Project"}, "values": {"gap_slope_with_pressure_meV_per_GPa": null, "gap_slope_with_log_volume_eV": null, "least_direct_gap_slope_with_log_volume_eV": null, "log_moment_slope_with_log_volume": 0.29, "hydrostatic_bulk_modulus_GPa": 175}, "ground_state": {"method": "r²SCAN+U", "program": "dft", "energy_above_hull_meV_per_atom": 12, "band_gap_eV": 0.46, "magnetic_order": "antiferromagnetic"}, "notes_on_the_results": {"notes": ["With 2% less and more volume (steps of 0.02 in ln V), and the shape and atoms relaxed, in the same magnetic order, the pressure changes by +3.67 and −3.34 GPa, which is a bulk modulus of 175 GPa. Each 1% of volume changes a by 0.34%, b by 0.32% and c by 0.35%, and the angles too.", "The r²SCAN+U gap changes by −32 meV when squeezed and by +43 meV when stretched. Those make no single slope. The squeezed side alone gives a dE/d ln V of 1.62 eV and the stretched side 2.16, and neither counts as a result.", "The least direct gap is given no slope, since the cell folds the bands of a smaller one.", "The integral of the spin density's size, which is 0.37 μB per atom, changes by −0.58% when squeezed and by +0.56% when stretched, so d ln m/d ln V is 0.29."]}, "run_times": {"this_property": ["r²SCAN+U relaxation in a fixed cell, 9 runs (118 atoms, 36 k-points, spin-polarised): from 16 min (7 steps) to 39 min (8 steps) on 32 vCPUs, summing to 3.6 h.", "r²SCAN+U single point with band energies, 3 runs (118 atoms, 36 k-points, bands at 42 k-points, spin-polarised): 14 to 56 min each on 16 vCPUs, summing to 87 min.", "Together these used 139 vCPU-hours."]}}